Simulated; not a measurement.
{"formula": "K3NiO2", "space_group": "P4_12_12", "property": "Bader charges", "method": {"name": "r²SCAN, with Bader's analysis of the density", "program": "our DFT code", "known_error": "In our tests on over 100 crystals, our DFT code's and VASP's mean charges of an element differed by 0.01 e in the median, and by about 0.3 e at most, in perchlorates, where our DFT code's match a calculation with all the electrons."}, "notes": ["A Bader charge is not an oxidation state: in a salt it's usually smaller, and in an alloy it also counts how the atoms share the space.", "Our own script averages the atoms' charges, and gives any maximum of the density on a bond between two like atoms of a non-metal or metalloid to those atoms.", "The remaining notes are on the crystal's structure and ground state.", "r²SCAN can choose the wrong magnetic order, or give one to a crystal that really has none."], "caution": "The crystal's structure or ground state is in some doubt; see the notes after the results.", "structure": {"cell": {"a": 6.022, "c": 13.744}, "sites": [["K", "4a", 0.0568, 0.0568, 0], ["K", "8b", 0.0232, 0.4771, 0.6247], ["Ni", "4a", 0.5041, 0.5041, 0], ["O", "8b", 0.1987, 0.2116, 0.2382]], "relaxed_in": "r²SCAN", "starting_structure": "a measured one from the Crystallography Open Database"}, "values": {"mean_charges_e": {"K": 0.79, "Ni": 0.28, "O": -1.32}, "mean_basin_volumes_Å3": {"K": 20.8, "Ni": 25.8, "O": 18.2}}, "ground_state": {"method": "r²SCAN", "program": "our DFT code", "energy_above_hull_meV_per_atom": 0, "magnetic_order": "ferromagnetic", "kind_of_order_is_decided_in_this_method": false}, "notes_on_the_results": {"notes": ["The remaining notes are on the crystal's structure and ground state.", "The magnetic order is undecided, since the lowest states are too close to rank with confidence.", "The gap depends on the order: in r²SCAN and on the same k-points, another state, with opposed spins and no net moment, has a gap that is 0.08 eV wider.", "Without a U, the gap in r²SCAN of a compound with moments on an open d shell can be several times too narrow."]}, "run_times": {"this_property": ["Our DFT code, r²SCAN single point with Bader charges (24 atoms, 108 k-points, spin-polarised): 55 s on 16 vCPUs (AMD EPYC)."]}}